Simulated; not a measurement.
{"formula": "Na6MnS4", "space_group": "P6_3mc", "property": "Bader charges", "method": {"name": "r²SCAN, with Bader's analysis of the density", "program": "our DFT code", "known_error": "In our tests on over 100 crystals, our DFT code's and VASP's mean charges of an element differed by 0.01 e in the median, and by about 0.3 e at most, in perchlorates, where our DFT code's match a calculation with all the electrons."}, "notes": ["A Bader charge is not an oxidation state: in a salt it's usually smaller, and in an alloy it also counts how the atoms share the space.", "Our own script averages the atoms' charges, and gives any maximum of the density on a bond between two like atoms of a non-metal or metalloid to those atoms.", "The remaining notes are on the crystal's structure and ground state.", "r²SCAN can choose the wrong magnetic order, or give one to a crystal that really has none."], "caution": "The crystal's structure or ground state is in some doubt; see the notes after the results.", "structure": {"cell": {"a": 8.956, "c": 6.919}, "sites": [["Na", "6c", 0.1464, 0.8536, 0], ["Na", "6c", 0.4679, 0.5321, 0.3312], ["Mn", "2b", "1/3", "2/3", 0.7137], ["S", "2b", "1/3", "2/3", 0.0617], ["S", "6c", 0.1862, 0.8138, 0.6049]], "relaxed_in": "r²SCAN", "starting_structure": "a measured one from the Crystallography Open Database"}, "values": {"mean_charges_e": {"Na": 0.84, "Mn": 1.1, "S": -1.54}, "mean_basin_volumes_Å3": {"Na": 10.1, "Mn": 13.4, "S": 41.0}}, "ground_state": {"method": "r²SCAN", "program": "our DFT code", "energy_above_hull_meV_per_atom": 0, "magnetic_order": "antiferromagnetic"}, "notes_on_the_results": {"notes": ["The remaining notes are on the crystal's structure and ground state.", "Learned potentials relaxed some other structures of this formula and put them higher, and DFT didn't calculate them, so one may still be lower.", "Without a U, the gap in r²SCAN of a compound with moments on an open d shell can be several times too narrow."]}, "run_times": {"this_property": ["Our DFT code, r²SCAN single point with Bader charges (44 atoms, 108 k-points, spin-polarised): 6.0 min on 16 vCPUs (AMD EPYC)."]}}